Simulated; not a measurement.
{"formula": "CuInGeSe4", "space_group": "I-4", "property": "point defect", "of": {"defect": "In on Ge's site"}, "method": {"name": "HSE06 supercell at one k-point, with the atoms held where r²SCAN+rVV10 left them after a search in PBEsol, and corrected for its size", "program": "VASP 6.6.1, with our DFT code for the band gap and the permittivities, and pydefect 0.10.1 for the correction", "known_error": "This sort of defect wasn't checked systematically, but donors' levels deeper than 0.1 eV were 0.3 eV from measured ones on average, and anion vacancies' 0.5 eV."}, "notes": ["Charges from +1 to −1 were calculated, in a supercell of 56 atoms whose images lie 11.5 Å apart. There, at one mean-value k-point, away from Γ, VASP relaxed eight defect structures with PBEsol, and then, with r²SCAN+rVV10, the best at each charge that the defect held. A relaxation stops, often at its first step in the second functional, once it is predicted to gain under 4 meV more in the first or 8 meV in the second, and that gain is counted. One that runs out of steps may have up to 50 meV left. The size correction (after Kumagai and Oba) uses a static permittivity of 10.7 to 11.8 by axis.", "Only the nearest neighbours are listed, so longer bonds may be left out.", "The remaining notes are on the crystal's structure and ground state.", "r²SCAN+rVV10 puts Cu's and Ag's filled d levels too high, so such a compound's gap is typically 0.6 to 1.1 eV too narrow, and can close."], "caution": "Some of these results are doubtful; see the notes after them.", "structure": {"cell": {"a": 5.744, "c": 10.655}, "sites": [["Cu", "2a", 0, 0, 0], ["In", "2b", 0, 0, 0.5], ["Ge", "2c", 0, 0.5, 0.25], ["Se", "8g", 0.2372, 0.232, 0.137]], "relaxed_in": "r²SCAN+rVV10", "starting_structure": "a calculated one from the Materials Project"}, "values": {"host_band_gap_eV": 1.74, "stable_charges": [0, -1], "transition_levels": [{"charges": "0/-1", "above_valence_band_eV": null, "below_conduction_band_eV": null}]}, "ground_state": {"method": "r²SCAN+rVV10", "program": "our DFT code", "energy_above_hull_meV_per_atom": 0, "magnetic_order": "none"}, "notes_on_the_results": {"notes": ["VASP then ran HSE06 on two of the defect's structures and on the perfect cell, with the atoms held. Those are the states that were stable in r²SCAN or might become so, and the hybrid hasn't tested any other charge. The valence-band top is the perfect cell's highest level, moved by r²SCAN's step from its k-point to the true top, and the gap of 1.7 eV is HSE06's by our DFT code.", "A carrier is widely spread in the hybrid. In so small a cell its exchange with itself and the size correction then make its level too deep, so that isn't settled. In our tests such acceptors came out 0.15 to 0.35 eV deeper than measured.", "As the Fermi level rises through the gap, the defect's charge goes from 0 to −1. (0/−1) isn't settled, and came out 0.19 eV above the valence-band top and 1.54 eV below the conduction-band bottom. No positive state was found to be stable in the gap.", "Counting from the valence-band top, the study from r²SCAN+rVV10's energies, in the same gap, has (0/−1) shallow, about 0.071 eV from the valence-band top by a hydrogen-like model.", "At a charge of −1, it has 4 Se at 2.59 Å, where Ge had 4 Se at 2.38 Å. At a charge of 0, with one unpaired electron, it has 4 Se at 2.59 Å, where Ge had 4 Se at 2.38 Å.", "At a charge of 0 a carrier has a wide orbital, which in so small a cell gains up to 0.09 eV too much by exchange with itself, so it may be bound that much less.", "Another form of this crystal is 2 meV per atom lower, so this one may be unstable to a distortion that this supercell can't hold."]}, "run_times": {"this_property": ["Our DFT code, r²SCAN single point, 2 runs (7 atoms): 8 s (4×4×4 k-mesh) and 12 s (245 k-points) on 4 vCPUs (AMD EPYC).", "Our DFT code, r²SCAN single point with band energies, 3 runs (7 atoms): from 7 s (4×4×4 k-mesh, bands at 3 k-points) to 14 s (4×4×4 k-mesh, bands at 62 k-points) on 4 vCPUs (AMD EPYC), summing to 28 s.", "Our DFT code, HSE06 single point with band energies (7 atoms, 5×5×5 k-mesh, bands at 2 k-points): 84 s on 16 vCPUs (AMD EPYC).", "Our DFT code, r²SCAN DFPT Γ-point phonons, permittivity and Born charges with their ground state (7 atoms, 128 k-points, 9×9×9 k-mesh for the density and further k-points of its own for the field's response): 6.8 min on 4 vCPUs (Intel Xeon 6975P-C).", "pydefect, finite-size charge corrections, 8 runs: 2 s each on 4 vCPUs, summing to 16 s.", "Its runs, timed or not, include those on the perfect crystal, and the semilocal search for the defect's structures."]}}